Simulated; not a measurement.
{"fragment": "Al(Me-amd)Cl", "formula": "AlC4H9N2Cl", "abbreviations": {"Me-amd": "N,N'-dimethylacetamidinate, C4H9N2"}, "face": "CoAl(110)", "about": "Part of a network of reactions for the thermal atomic layer deposition of CoAl on itself. The slab was cut from the crystal at rev-vdW-DF2's lattice (a = 2.839 Å), and is 6.2 Å thick, with its lowest 50% of atoms held and Al and Co outermost. It's the face that NiAl and RhAl have lowest in rev-vdW-DF2, and its surface energy is 5% above that of CoAl's own lowest, (210), at the middle of the film's range of chemical potentials. In rev-vdW-DF2's tests of this slab with Cl, CO and an adatom, a finer k-mesh than the energies' moved an energy of adsorption by up to 0.02 eV (0.8%), a wider cell (where the site was the same) by 0.006 eV (0.3%), and more held layers by 0.04 eV (1.9%), where the percentages are of those energies' mean size. The clean slab has no moment in rev-vdW-DF2, but r²SCAN+rVV10 has a magnetic state that is 41 meV an atom lower, which isn't used.", "method": "Plane-wave PAW DFT. rev-vdW-DF2 made the structures and vibrations, from starts that learned potentials proposed, and r²SCAN+rVV10, optB88-vdW and RPBE are single points on those structures. optB88-vdW is close kin to rev-vdW-DF2, so their agreement shows little, and RPBE has no dispersion, so it binds large fragments too weakly. A star marks what is adsorbed. Each fragment is alone in its cell on a clean face, where a film that grows is crowded and rough. Energies are electronic, with no zero-point energy unless they say so. The slab is Al32Co32, with its lowest 32 atoms held, in a cell of 0.91 nm² by 25 Å, with a dipole correction. Its k-mesh is 2×2 shifted for structures and 3×3 shifted for energies, which are extrapolated from a Gaussian smearing of 0.2 eV. Each energy had a search for lower electronic states. rev-vdW-DF2's also tested for a magnet, and the other methods have spin only where it found one. Free molecules and solids were relaxed in rev-vdW-DF2 too, in cells and meshes of their own, and each method has one cutoff for them and the slab. Atoms count as bonded within 1.22 times the sum of their covalent radii plus 0.1 Å, and hollows of different stacking aren't told apart. Wavenumbers are with the slab held still, so by the reduced mass the stretch of a bond to one of its atoms is too low, by up to about half where that atom is much the lighter.", "search": "The learned potential PET-MAD relaxed 112 starts, which were made by docking it at random sites. It then tried 96 changes to the lowest. Another learned potential relaxed 144 more starts. DFT relaxed 5 of the proposed structures.", "known_errors": ["Against 9 binding energies of H, O and small molecules on Ru, Rh and Ir, derived from measurements, the mean absolute error was 0.33 eV (29% of the mean size) in rev-vdW-DF2, 0.49 (43%) in r²SCAN+rVV10, 0.33 (29%) in optB88-vdW and 0.29 (25%) in RPBE. In rev-vdW-DF2, all of them were too strong. RPBE's error is mostly that of NH₃ and two alkanes, which it binds too weakly or not at all. In rev-vdW-DF2, 7 differences between them of over 0.2 eV (0.61 on average) were 25% off, and 100% had the right sign. So rev-vdW-DF2 missed our pass mark (0.2 eV and 25%, with differences under 50% off and 85% right in sign). Trends between faces are barely tested. No measured case had a halogen, a precursor or a large ligand, or was on Mo or a compound.", "In all 26 whole reactions that were checked against tabulated enthalpies (of metal halides, carbonyls and RuO₄), all four methods put the way from the gaseous precursor to the film too far uphill, by a mean 1.6 to 1.9 eV a molecule (47% to 57% of the mean size). Their spread doesn't show this error, and how it's shared among the steps is unknown.", "A random 75 early fragments were searched again, about three times as hard and from another seed. In rev-vdW-DF2 that found a state over 0.1 eV lower (3% of a mean formation energy) in 6 of them, by at most 0.8 eV. The larger ones among them had had about 50 to 65 starts on PET-MAD, where later ones have 112."], "first_starts_that_became_something_else_on_PET-MAD": {"Al(Me-amd)* + Cl*": 7}, "formation_energy_eV": {"reaction": "Al(solid) + 4 CH4(g) + 2 NH3(g) + HCl(g) → Al(Me-amd)Cl* + 7 H2(g)", "rev-vdW-DF2": 0.28, "r²SCAN+rVV10": 0.57, "optB88-vdW": -0.02, "RPBE": 2.3, "range": "2.32 eV, 293% of their mean size (0.59 eV without RPBE)", "signs": "too near zero to tell"}, "in_rev-vdW-DF2": {"bonded": "Al to 2 Al and 1 Co; Cl to 1 Co", "bonds_to_the_slab_Å": {"Al1–Co(s)": [2.29], "Al1–Al(s)": [3.06, 3.07], "Cl17–Co(s)": [2.43]}, "own_bonds_Å": {"Al1–N6": 1.93, "C2–N6": 1.45, "Al1–C7": 2.34, "N6–C7": 1.34, "C7–C8": 1.49, "Al1–N12": 1.93, "C7–N12": 1.34, "N12–C13": 1.45, "Al1–Cl17": 2.29}, "bader_charge_e": 0.55, "bader_charges_e": {"Al1": 2.16, "C2": 0.36, "N6": -1.36, "C7": 0.98, "C8": 0.01, "N12": -1.36, "C13": 0.36, "Cl17": -0.75}, "work_function_eV": {"clean": 5.0, "with_it": 3.77}, "d_band_centre_of_the_bonded_atoms_when_clean_eV": -0.72, "largest_move_of_a_slab_atom_Å": 0.15, "wavenumbers_cm-1": "16 30 45 54 61 73 102 109 113 135 150 164 207 214 258 283 331 338 494 558 579 587 800 939 1008 1064 1085 1105 1125 1139 1250 1347 1382 1402 1415 1427 1439 1440 1444 1448 1494 1509 2894 2897 2941 2942 2946 2998 3000 3015 3051", "poses_and_their_eV_above_it_on_the_structures_mesh": [["Al to 2 Al and 1 Co; Cl to 1 Co", 0.0], ["Al to 2 Al and 2 Co; N to 1 Al; N to 1 Co", 0.01], ["Al to 2 Al and 2 Co; N to 1 Co", 0.02], ["Al to 2 Al and 2 Co; N to 1 Al and 1 Co", 0.05]], "structure_Å": "Al1 0.00 0.00 2.04; C2 1.26 -2.42 3.74; H3 2.11 -2.43 3.05; H4 0.74 -3.39 3.63; H5 1.65 -2.35 4.77; N6 0.41 -1.30 3.41; C7 -0.79 -1.06 3.97; C8 -1.41 -1.92 5.03; H9 -2.14 -1.35 5.62; H10 -1.93 -2.76 4.55; H11 -0.64 -2.34 5.69; N12 -1.37 -0.01 3.39; C13 -2.70 0.47 3.72; H14 -2.75 0.87 4.74; H15 -3.47 -0.31 3.61; H16 -2.96 1.28 3.02; Cl17 1.32 1.84 2.38; Al(s) -1.15 1.90 -0.07; Al(s) 2.19 -0.46 -0.07; Co(s) -0.28 -0.41 -0.20; Co(s) 1.35 1.90 -0.05"}, "run_times": ["a search for a fragment's poses with the learned potential PET-MAD (81 atoms): 524 s on 16 vCPUs (AMD EPYC).", "relaxations with a learned potential, and not DFT (81 atoms): 25 s on one shared H100.", "rev-vdW-DF2 relaxation of a slab, 6 runs (64 to 81 atoms): 17 to 479 s each on 16 vCPUs (AMD EPYC, Intel Xeon).", "rev-vdW-DF2 single point on a slab, with a search for lower electronic states, 4 runs (64 to 81 atoms): 11 to 438 s each on 16 vCPUs (AMD EPYC, Intel Xeon).", "r²SCAN+rVV10 single point on a slab, with a search for lower electronic states, 2 runs (64 to 81 atoms): 66 to 134 s each on 16 vCPUs (AMD EPYC, Intel Xeon).", "optB88-vdW single point on a slab, with a search for lower electronic states, 2 runs (64 to 81 atoms): 23 to 37 s each on 16 vCPUs (AMD EPYC).", "RPBE single point on a slab, with a search for lower electronic states, 2 runs (64 to 81 atoms): 18 to 35 s each on 16 vCPUs (AMD EPYC).", "rev-vdW-DF2 force constants of an adsorbate by finite differences in the DFT code, 3 runs (81 atoms): 292 to 364 s each on 16 vCPUs (AMD EPYC)."]}